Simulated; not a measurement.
{"formula": "TaRh2Te6", "space_group": "C2/m", "property": "orbital make-up of the electronic states", "method": {"name": "r²SCAN+rVV10, with Löwdin's projections of the states", "program": "our DFT code", "known_error": "In our tests on 61 crystals, our DFT code and VASP agreed within 0.05 eV on a centre and 1 point on a share nine times in ten, but another choice of orbitals often changes a share by 10 to 60% of itself, and typically moves a centre by 0.1 eV, or by 0.3 for an early metal's d and 0.7 for a metal's p."}, "notes": ["Our DFT code projects the states on free atoms' orbitals, made orthogonal by Löwdin's method, and our own script averages over energy, so counts and shares are approximate.", "A shell's centre is the mean energy of the middle 80% of its filled states, over all its element's atoms, and its marks are the means around their 10% and 90% points. Its count includes its share of the bonds, so a formally empty shell has one too.", "Energies are from the Fermi level, and states are counted down to −12 eV, or −17 for Ta 5d, Te 5s and Te 5p. A shell may have gaps between its marks, so its centre is a mean and needn't be a level. Weight in a distant band can pull a mark far out, and the centre too.", "Densities of states are of both spins, and are converged to about 5%, except beside narrow peaks and in dips. Those at the Fermi level are averaged over about 0.1 eV, so beside a steep edge they take in its tail.", "The rest of the states lies in shells that aren't named, such as most elements' outer s, or in no orbital, as between the atoms. Most metals' empty p shells aren't projected on, so their neighbours' counts and shares take in part of that weight.", "These states are calculated without spin–orbit coupling, which would split Ta 5d and Te 5p."], "structure": {"cell": {"a": 20.283, "b": 3.89, "c": 5.744, "beta": 90.89}, "sites": [["Rh", "4i", 0.3368, 0, 0.4777], ["Ta", "2a", 0, 0, 0], ["Te", "4i", 0.1202, 0, 0.7953], ["Te", "4i", 0.217, 0, 0.2748], ["Te", "4i", 0.4515, 0, 0.7002]], "relaxed_in": "r²SCAN+rVV10", "starting_structure": "a calculated one from the Open Quantum Materials Database"}, "values": {"filled_shells": {"Rh 4d": {"electrons_per_atom": 8.3, "centre_eV": -2.86, "lower_mark_eV": -4.9, "upper_mark_eV": -1.2}, "Ta 5d": {"electrons_per_atom": 4.1, "centre_eV": -2.66, "lower_mark_eV": null, "upper_mark_eV": -0.5}, "Te 5s": {"electrons_per_atom": 1.8, "centre_eV": -11.72, "lower_mark_eV": -12.9, "upper_mark_eV": -8.2}, "Te 5p": {"electrons_per_atom": 4.1, "centre_eV": -3.49, "lower_mark_eV": -5.7, "upper_mark_eV": -1.0}}, "states_at_the_fermi_level_per_eV_per_atom": 0.41, "mean_states_per_eV_per_atom_in_ranges_from_the_fermi_level": {"−1.5 to 0 eV": 0.6, "−0.3 to 0 eV": 0.45, "0 to 0.3 eV": 0.36, "0 to 1.5 eV": 0.47}, "shares_at_the_fermi_level_percent": {"Te 5p": 51, "Ta 5d": 24, "Rh 4d": 18, "Te 5s": 3, "the rest": 4}, "states_at_the_fermi_level_per_eV_per_atom_of_its_element": {"Rh 4d": 0.33, "Ta 5d": 0.89, "Te 5s": 0.019, "Te 5p": 0.31}}, "ground_state": {"method": "r²SCAN+rVV10", "program": "our DFT code", "energy_above_hull_meV_per_atom": 79, "magnetic_order": "none"}, "notes_on_the_results": {"notes": ["Part of Ta 5d lies far down, among the s bands, which pull its lower mark down to −7.4 eV, so that isn't given as a value.", "Within 1.5 eV of the Fermi level the density of states, per eV and atom and averaged over about 0.1 eV, is highest (0.99) at the lower end of that range. Within 1.5 eV of the Fermi level it is lowest (0.34) at +0.25 eV."]}, "run_times": {"this_property": ["Our DFT code, r²SCAN+rVV10 single point with density of states (9 atoms, 486 k-points, 3,468-point k-mesh for the density of states): 58 s on 16 vCPUs (AMD EPYC)."]}}